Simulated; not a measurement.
{"formula": "Cs3VF6", "space_group": "P2_1/c", "property": "orbital make-up of the electronic states", "method": {"name": "r²SCAN+U (U = 1 eV on V), with Löwdin's projections of the states", "program": "our DFT code", "known_error": "In our tests on eleven compounds of Cr to Ni, VASP's U, which acts on other orbitals than our DFT code's, gave the d states 1 to 9 points more of the valence edge, in one made the lowest empty state another band's, and moved the d states' centre up by up to 0.4 eV and the anion's p down by up to 0.6 in the five where those were compared, while another choice of orbitals often changes a share by 10 to 60% of itself."}, "notes": ["Our DFT code projects the states on free atoms' orbitals, made orthogonal by Löwdin's method, and our own script averages over energy, so counts and shares are approximate.", "A shell's centre is the mean energy of the middle 80% of its filled states, over all its element's atoms, and its marks are the means around their 10% and 90% points. Its count includes its share of the bonds, so a formally empty shell has one too.", "What a shell has below the lowest energy that is counted, as in the 2s bands of N, O and F, is left out, so its count can be short.", "Energies are from the valence-band top, and states are counted down to −12 eV, or −17 for Cs 5p. A shell may have gaps between its marks, so its centre is a mean and needn't be a level. Weight in a distant band can pull a mark far out, and the centre too.", "The U lowers the filled states of the shell that it acts on and raises the empty ones, so these figures depend on its size.", "The shares of the highest filled and the lowest empty state are means over any states that are degenerate with them. Those within 0.3 eV can differ, since a flatter band nearby can outweigh that state.", "The rest of the states lies in shells that aren't named, such as most elements' outer s, or in no orbital, as between the atoms. Most metals' empty p shells aren't projected on, so their neighbours' counts and shares take in part of that weight.", "The empty d shell of Cs isn't projected on, so the other atoms' shares take in part of that weight.", "These states are calculated without spin–orbit coupling, which would split Cs 5p.", "The remaining notes are on the crystal's structure and ground state.", "In our tests on five chlorides and bromides, the gap in r²SCAN with a U was up to 1.5 eV too narrow. We have tested no fluoride, whose gap may be several eV too narrow.", "r²SCAN+U can choose the wrong magnetic order, or give one to a crystal that really has none."], "caution": "The crystal's structure or ground state is in some doubt; see the notes after the results.", "values": {"filled_shells": {"Cs 5p": {"electrons_per_atom": 5.9, "centre_eV": -8.2, "lower_mark_eV": -8.6, "upper_mark_eV": -7.0}, "V 3d": {"electrons_per_atom": 2.9, "centre_eV": -2.29, "lower_mark_eV": -5.4, "upper_mark_eV": 0.0}, "F 2p": {"electrons_per_atom": 5.7, "centre_eV": -4.43, "lower_mark_eV": -5.6, "upper_mark_eV": -3.6}}, "shares_within_0.3_eV_of_the_valence_band_top_percent": {"V 3d": 80, "F 2p": 18, "the rest": 2}, "shares_within_0.3_eV_of_the_conduction_band_bottom_percent": {"V 3d": 88, "F 2p": 10, "the rest": 2}, "shares_of_the_highest_filled_state_percent": {"V 3d": 79, "F 2p": 19, "the rest": 2}, "shares_of_the_lowest_empty_state_percent": {"V 3d": 87, "F 2p": 10, "the rest": 3}, "other_spins_edge_below_the_valence_band_top_eV": 3.46, "other_spins_edge_above_the_conduction_band_bottom_eV": 1.22, "top_and_bottom_have_opposite_spins": false}, "structure": {"cell": {"a": 6.789, "b": 6.606, "c": 11.457, "beta": 124.44}, "sites": [["Cs", "2a", 0, 0, 0], ["Cs", "4e", 0.2609, 0.017, 0.7547], ["V", "2d", 0.5, 0, 0.5], ["F", "4e", 0.2331, 0.0075, 0.3007], ["F", "4e", 0.325, 0.6913, 0.0391], ["F", "4e", 0.359, 0.225, 0.5393]], "relaxed_in": "r²SCAN+U (U = 1 eV on V)", "starting_structure": "a calculated one from the Alexandria database"}, "ground_state": {"method": "r²SCAN+U", "program": "our DFT code", "energy_above_hull_meV_per_atom": 0, "magnetic_order": "ferromagnetic", "kind_of_order_is_decided_in_this_method": false}, "notes_on_the_results": {"notes": ["The highest energy at which Cs 5p holds most of the states is −7.73 eV, and the next band begins 1.90 eV above that.", "The remaining notes are on the crystal's structure and ground state.", "The magnetic order is undecided, since the lowest states are too close to rank with confidence.", "The electrons with a U may settle in several states, and this is the lowest that a search found in this cell."]}, "run_times": {"this_property": ["Our DFT code, r²SCAN+U single point with density of states (20 atoms, 48 k-points, 432-point k-mesh for the density of states, spin-polarised): 2.5 min on 16 vCPUs (Intel Xeon)."]}}